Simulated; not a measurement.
{"formula": "La2Pd3Ga5", "space_group": "Ibam", "property": "Bader charges", "method": {"name": "r²SCAN, with Bader's analysis of the density", "program": "our DFT code", "known_error": "In our tests on over 100 crystals, our DFT code's and VASP's mean charges of an element differed by 0.01 e in the median, and by about 0.3 e at most, in perchlorates, where our DFT code's match a calculation with all the electrons."}, "notes": ["Sites are numbered by element in the order of the structure's list, and are given only where an element's atoms differ by 0.05 e or more.", "A Bader charge is not an oxidation state: in a salt it's usually smaller, and in an alloy it also counts how the atoms share the space.", "Our own script averages the atoms' charges, and gives any maximum of the density on a bond between two like atoms of a non-metal or metalloid to those atoms.", "Electrons between the atoms, as in an electride, count as an atom's unless the density has a maximum there."], "values": {"mean_charges_e": {"La": 1.54, "Pd": -0.93, "Ga": -0.06}, "charges_of_unlike_sites_e": {"Pd1": -0.73, "Pd2": -1.03, "Ga1": 0.12, "Ga2": -0.08, "Ga3": -0.13}, "mean_basin_volumes_Å3": {"La": 22.1, "Pd": 21.5, "Ga": 17.4}}, "structure": {"cell": {"a": 10.416, "b": 12.782, "c": 5.871}, "sites": [["La", "8j", 0.2265, 0.3658, 0], ["Pd", "4a", 0, 0, 0.25], ["Pd", "8j", 0.1023, 0.6405, 0], ["Ga", "4b", 0.5, 0, 0.25], ["Ga", "8g", 0, 0.2151, 0.25], ["Ga", "8j", 0.1567, 0.1022, 0]], "relaxed_in": "r²SCAN", "starting_structure": "a calculated one from the Alexandria database"}, "ground_state": {"method": "r²SCAN", "program": "our DFT code", "energy_above_hull_meV_per_atom": 0, "magnetic_order": "none"}, "run_times": {"this_property": ["Our DFT code, r²SCAN single point with Bader charges (20 atoms, 288 k-points): 58 s on 16 vCPUs (Intel Xeon)."]}}